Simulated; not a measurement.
{"formula": "Nd3CuSnSe7", "space_group": "P6_3", "property": "band gap under pressure", "method": {"name": "r²SCAN+rVV10, from cells of slightly less and more volume with the shape and atoms relaxed, at 0 K", "program": "our DFT code", "known_error": "In our tests of r²SCAN on nine mostly stiff crystals without moments, the gap's dE/d ln V was on average 1.0 eV from the measured one and its dE/dP 7 meV per GPa, though a soft crystal's error per GPa can be many times that; none of those tests used our PAW files with 4f in the core."}, "notes": ["With 4f held in the core, the band edges are those of the other electrons, and the real crystal may have a 4f level between them.", "The slopes leave out spin–orbit coupling, which can change them.", "The remaining notes are on the crystal's structure and ground state.", "Nd is calculated as trivalent, with its 4f electrons held in the core, so their moment and levels are left out. Its PAW file is pslibrary's, regenerated with an added f projector that was set by agreement with VASP.", "r²SCAN+rVV10 puts Cu's and Ag's filled d levels too high, so such a compound's gap is typically 0.6 to 1.1 eV too narrow, and can close.", "The ground state's values with spin–orbit coupling are our DFT code's without it, plus the changes that VASP finds in r²SCAN, since our DFT code can't add it with our PAW files that hold 4f electrons in the core."], "values": {"gap_slope_with_pressure_meV_per_GPa": 21.0, "gap_slope_with_log_volume_eV": -1.11, "least_direct_gap_slope_with_log_volume_eV": -1.26, "hydrostatic_bulk_modulus_GPa": 53.2}, "structure": {"cell": {"a": 10.526, "c": 6.312}, "sites": [["Nd", "6c", 0.1405, 0.3566, 0], ["Cu", "2a", 0, 0, 0.4463], ["Sn", "2b", "1/3", "2/3", 0.5774], ["Se", "2b", "1/3", "2/3", 0.1831], ["Se", "6c", 0.0833, 0.5678, 0.7482], ["Se", "6c", 0.1038, 0.2575, 0.4618]], "relaxed_in": "r²SCAN+rVV10", "starting_structure": "a calculated one from the Materials Project"}, "ground_state": {"method": "r²SCAN+rVV10", "program": "our DFT code", "energy_above_hull_meV_per_atom": 0, "band_gap_eV": 1.57, "band_gap_with_spin_orbit_eV": 1.49, "magnetic_order_without_4f_moments": "none"}, "notes_on_the_results": {"notes": ["With 2% less and more volume (steps of 0.02 in ln V), and the shape and atoms relaxed, the pressure changes by +1.15 and −0.98 GPa, which is a bulk modulus of 53.2 GPa. Each 1% of volume changes a by 0.16% and c by 0.67%.", "The r²SCAN+rVV10 gap changes by +21 meV when squeezed and by −24 meV when stretched, so dE/d ln V is −1.11 eV and dE/dP is 21.0 meV per GPa.", "The least direct gap changes by +24 meV when squeezed and by −27 meV when stretched, so its dE/d ln V is −1.26 eV and its dE/dP is 23.7 meV per GPa."]}, "run_times": {"this_property": ["Our DFT code, r²SCAN+rVV10 relaxation in a fixed cell, 7 runs (24 atoms, 96 k-points): from 51 s (3 steps) to 86 s (6 steps) on 16 vCPUs (AMD EPYC), summing to 7.6 min.", "Our DFT code, r²SCAN+rVV10 single point with band energies, 3 runs (24 atoms, 36 k-points): from 24 s (bands at 34 k-points) to 39 s (bands at 35 k-points) on 16 vCPUs, summing to 93 s.", "Together these used 2.4 vCPU-hours."]}}